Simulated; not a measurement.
{"step": "CH3CH2CH2* → CH3CH2CH* + H*", "face": "NiSi(111)", "about": "Part of a network of reactions for the thermal atomic layer deposition of NiSi on itself. The slab was cut from the crystal at rev-vdW-DF2's lattice (a = 5.156, b = 3.364, c = 5.600 Å), and is 8.2 Å thick, with its lowest 57% of atoms held and Ni and Si outermost. In rev-vdW-DF2 it had the lowest surface energy, by only 1 to 3%, of 39 endings of 9 low-index faces that aren't polar, each in its smallest cell, at chemical potentials midway between those of the film's equilibria with its two neighbouring solids. In rev-vdW-DF2's tests of this slab with Cl, CO and an adatom, a finer k-mesh than the energies' moved an energy of adsorption by up to 0.01 eV (0.8%), a wider cell (where the site was the same) by 0.009 eV (0.7%), and more held layers by 0.03 eV (2.3%), where the percentages are of those energies' mean size.", "method": "Plane-wave PAW DFT in our DFT code. rev-vdW-DF2 made the structures and vibrations, from starts that learned potentials proposed, and r²SCAN+rVV10, optB88-vdW and RPBE are single points on those structures. optB88-vdW is close kin to rev-vdW-DF2, so their agreement shows little, and RPBE has no dispersion, so it binds large fragments too weakly. A star marks what is adsorbed. Each fragment is alone in its cell on a clean face, where a film that grows is crowded and rough. Energies are electronic, with no zero-point energy unless they say so. The slab is Ni42Si48, with its lowest 51 atoms held, in a cell of 1.16 nm² by 25 Å, with a dipole correction. Its k-mesh is 2×2 shifted for structures and 3×3 shifted for energies, which are extrapolated from a Gaussian smearing of 0.2 eV. Each energy had a search for lower electronic states. rev-vdW-DF2's also tested for a magnet, and the other methods have spin only where it found one. Wavenumbers are with the slab held still, so by the reduced mass the stretch of a bond to one of its atoms is too low, by up to about half where that atom is much the lighter. Reactants and products are each at their lowest found, and apart, from runs that aren't among those timed here. Atoms count as bonded within 1.22 times the sum of their covalent radii plus 0.1 Å, and hollows of different stacking aren't told apart.", "search": "The learned potential PET-MAD began 18 scans and 40 guesses with the bonds half made, and refined the lowest, which it also tried at 24 other places. Another learned potential climbed from 32 copies of the lowest tops. DFT tried 3 of the lowest paths, and a lower one may exist. Moves between sites and conformers are taken to be faster than the step. One calculator jumped between all these structures, which is the likely cause of any warning on its trajectory's energy.", "known_errors": ["Against 15 barriers of small molecules on Ru, Rh, Ir and NiAl, derived from measurements (three are those of functionals that match molecular beams, one of them RPBE), the mean absolute error was 0.41 eV (46% of the mean size) in rev-vdW-DF2, 0.50 (55%) in r²SCAN+rVV10, 0.35 (39%) in optB88-vdW and 0.16 (18%) in RPBE. On average rev-vdW-DF2 put the 7 from the gas 0.56 eV (77%) too low, the 5 splittings on the surface 0.29 eV (31%) too low and the 3 recombinations 0.28 eV (22%) too high. In rev-vdW-DF2, 29 differences between them of over 0.2 eV (0.87 on average) were 58% off, and 86% had the right sign. So rev-vdW-DF2 missed our pass mark (0.2 eV and 25%, with differences under 50% off and 85% right in sign). RPBE met it. Trends between faces are barely tested. No measured case had a halogen, a precursor or a large ligand, or was on Mo or a silicide.", "A random 162 steps were searched again on PET-MAD alone, about three times as hard and from another seed. In rev-vdW-DF2 its top was over 0.1 eV lower (about 14% of a typical barrier) in 24, and that much higher in 11. Only 10 of the lower ones were converged saddles that lead to the products, and those were at most 0.5 eV lower.", "As a test of the program alone, VASP made r²SCAN+rVV10 single points on the same structures for 1099 steps of smaller fragments without spin. Its barriers differed from our DFT code's by a mean 0.004 eV (0.6% of their mean size), and by at most 0.03."], "outcome": "The top is a saddle that was converged on DFT's forces, with a negative curvature along its mode. DFT relaxations from its two sides gave the structures before and after it. Those could stop at 0.05 eV/Å, so either may be a shelf and no true minimum.", "top_above_the_reactants_eV": {"rev-vdW-DF2": 1.33, "r²SCAN+rVV10": 1.35, "optB88-vdW": 1.42, "RPBE": 1.47, "range": "0.14 eV, 10% of their mean size (0.09 eV without RPBE)"}, "reaction_energy_eV": {"rev-vdW-DF2": 0.09, "r²SCAN+rVV10": -0.01, "optB88-vdW": 0.11, "RPBE": 0.31, "range": "0.32 eV, 246% of their mean size (0.12 eV without RPBE)", "signs": "too near zero to tell"}, "rates": {"about": "By transition-state theory, at kT/h over the highest in free energy of the top and the two sides, with no tunnelling, diffusion or count of equivalent paths. Where two fragments meet, a constant is per site, and is to be multiplied by both coverages. The adsorbate's atoms vibrate harmonically on a rigid slab, with imaginary modes and those under 50 cm⁻¹ raised to that, which understates the entropy of what is loosely bound.", "°C": [200, 300, 400], "forward": {"rev-vdW-DF2_zero_point_change_to_the_top_eV": -0.16, "rev-vdW-DF2_prefactor_over_the_top_at_300_°C_per_s": "2.5e+12", "log10_rate_constant_per_s": {"rev-vdW-DF2": [-0.2, 2.1, 3.7], "r²SCAN+rVV10": [-0.4, 1.9, 3.5], "optB88-vdW": [-1.1, 1.3, 3.0], "RPBE": [-1.6, 0.9, 2.7], "range": [1.4, 1.2, 1.0], "range_without_RPBE": [0.9, 0.8, 0.7]}}, "backward": {"rev-vdW-DF2_zero_point_change_to_the_top_eV": -0.05, "rev-vdW-DF2_prefactor_over_the_top_at_300_°C_per_s": "1.5e+13", "log10_rate_constant_per_s": {"rev-vdW-DF2": [0.5, 2.7, 4.3], "r²SCAN+rVV10": [-0.8, 1.7, 3.4], "optB88-vdW": [-0.3, 2.1, 3.8], "RPBE": [1.3, 3.5, 4.9], "range": [2.1, 1.8, 1.5], "range_without_RPBE": [1.3, 1.0, 0.9]}}}, "in_rev-vdW-DF2": {"apart": {"CH3CH2CH2*": "C to 1 Si", "CH3CH2CH*": "C to 2 Si", "H*": "H to 1 Si"}, "along_the_path": {"before": {"eV_against_the_top_on_the_structures_mesh": -1.3, "parting_C1–H3_Å": 1.1, "bonded": "C to 1 Si"}, "top": {"eV_against_the_top_on_the_structures_mesh": 0.0, "parting_C1–H3_Å": 1.88, "bonded": "C to 1 Ni and 1 Si; H to 1 Ni and 1 Si"}, "after": {"eV_against_the_top_on_the_structures_mesh": -0.11, "parting_C1–H3_Å": 2.68, "bonded": "C to 1 Ni and 1 Si; H to 2 Ni and 1 Si"}}, "at_the_top": {"bonds_to_the_slab_Å": {"C1–Si(s)": [1.83], "C1–Ni(s)": [2.25], "H3–Ni(s)": [1.57], "H3–Si(s)": [1.85]}, "own_bonds_Å": {"C1–C4": 1.51, "C4–C7": 1.53}, "bader_charge_e": -0.94, "bader_charges_e": {"C1": -0.85, "C4": 0.07, "C7": 0.03}, "work_function_eV": {"clean": 4.92, "with_it": 4.5}, "d_band_centre_of_the_bonded_atoms_when_clean_eV": -2.02, "largest_move_of_a_slab_atom_Å": 0.19, "wavenumbers_cm-1": "591i 58 79 125 214 243 271 383 563 641 762 891 949 997 1038 1081 1197 1242 1307 1355 1410 1440 1447 1590 2892 2929 2933 2960 2998 3011", "structure_Å": "C1 0.00 0.00 1.60; H2 -1.00 -0.20 2.01; H3 -0.43 -1.76 1.08; C4 1.07 0.08 2.67; H5 0.77 0.89 3.37; H6 2.03 0.40 2.22; C7 1.26 -1.22 3.45; H8 0.32 -1.55 3.90; H9 1.61 -2.02 2.78; H10 2.00 -1.09 4.25; Ni(s) 0.56 -1.39 -0.08; Si(s) 0.00 0.92 0.01; Si(s) -1.65 -2.05 -0.28"}}, "run_times": ["a search for a fragment's poses with the learned potential PET-MAD (100 atoms): 505 s on 16 vCPUs (AMD EPYC).", "a search for a step's saddles with the learned potential PET-MAD (100 atoms): 1,700 s on 16 vCPUs (AMD EPYC).", "rev-vdW-DF2 search for a saddle and its ends in our DFT code, with the learned potential PET-MAD choosing the steps (100 atoms): 1,007 s on 16 vCPUs (AMD EPYC).", "rev-vdW-DF2 relaxation of a slab in our DFT code (90 atoms): 40 s on 16 vCPUs (AMD EPYC).", "rev-vdW-DF2 single point on a slab in our DFT code, with a search for lower electronic states, 3 runs (90 to 100 atoms): 27 to 349 s each on 16 vCPUs (AMD EPYC).", "r²SCAN+rVV10 single point on a slab in our DFT code, with a search for lower electronic states, 2 runs (90 to 100 atoms): 126 to 194 s each on 16 vCPUs (AMD EPYC).", "optB88-vdW single point on a slab in our DFT code, with a search for lower electronic states, 2 runs (90 to 100 atoms): 44 to 89 s each on 16 vCPUs (AMD EPYC).", "RPBE single point on a slab in our DFT code, with a search for lower electronic states, 2 runs (90 to 100 atoms): 29 to 83 s each on 16 vCPUs (AMD EPYC, Intel Xeon).", "searches for saddles and their ends with a learned potential, and not DFT (100 atoms): 28 s on one shared H100.", "rev-vdW-DF2 force constants of an adsorbate by finite differences in our DFT code, 2 runs (100 atoms): 594 to 647 s each on 16 vCPUs (AMD EPYC)."]}